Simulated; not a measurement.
{"formula": "K3Y2PaS6", "space_group": "C2/m", "property": "relaxed structure and formation energy", "method": {"name": "r²SCAN+rVV10", "program": "dft", "known_error": "On compounds of Pa to Cm in our tests, with or without rVV10, it missed over 50 measured formation enthalpies by 0.07 to 0.08 eV per atom and 147 volumes by 2.2% on average. Its competing phases and elements may have used any of our builds. Put on one zero, their energies agreed within 0.13 meV per atom in nine of ten, but about one magnetic run in fifty ended in another state."}, "notes": ["A learned potential took the relaxation's first steps, and DFT finished it. No distortion of lower symmetry was looked for, except any that an order of spins or orbitals brings, so the crystal may be unstable against one.", "The values with spin–orbit coupling rest on a further run, with no atom moved and the spins started along c. All the others leave it out. With Pa to Cm we haven't tested the coupling's effect on the formation energy against measurement, and it can differ much between functionals and between programs.", "The hull is built from a list of measured and predicted phases of these elements, in the same method. Most of those were relaxed by a learned potential and then loosely by DFT, which in a few left the potential's cell as it was.", "In our tests the cohesive energies of 22 transition metals missed by 0.4 eV per atom on average, and a compound carries its elements' errors in proportion.", "In our tests the cohesive energies of Th to Cm missed by up to 1 eV per atom.", "The states at the Fermi level are averaged over about 0.1 eV.", "A label such as K1 counts that element's sites, in the structure's order.", "The formation energy is relative to bcc K, hcp Y (ferromagnetic in r²SCAN+rVV10, unlike the real metal; the moments lower that metal by about 40 meV per Y atom), tetragonal Pa and orthorhombic S₈.", "Our list of phases has no other structure of this formula, so none was compared.", "Few compounds of Pa have been made, so a missing competing phase is likelier than usual.", "A partly filled 5f shell has several states in r²SCAN, and a calculation can end in one that is up to 0.1 eV per atom above the lowest, with another gap and another ranking of the magnetic orders.", "The moments on protactinium are the spins alone, without the orbital moment, which opposes the spin and is usually as large or larger. The real moments on protactinium, and their order, may be quite different, or they may vanish.", "Protactinium has no stable isotope, so this crystal is radioactive.", "r²SCAN puts the filled 5f levels of protactinium too high and the empty ones too low, which can close a gap.", "r²SCAN+rVV10 can give a metal moments that are too large, or that the real one lacks, and can choose the wrong order."], "values": {"formation_energy_eV_per_atom": -2.028, "energy_above_hull_meV_per_atom": 43, "cohesive_energy_eV_per_atom": 5.09, "band_gap_eV": 0.0, "states_at_fermi_level_per_eV_per_atom": 0.49, "unenhanced_sommerfeld_coefficient_mJ_per_K2_per_mol_of_atoms": 1.15, "density_g_per_cm3": 3.88, "volume_Å3_per_atom": 25.6, "magnetic_order": "antiferromagnetic", "kind_of_order_is_decided_in_this_method": true, "net_moment_μB_per_formula_unit": 0.0, "formation_energy_with_spin_orbit_eV_per_atom": -2.027, "band_gap_with_spin_orbit_eV": 0.0, "states_at_fermi_level_with_spin_orbit_per_eV_per_atom": 0.52, "dimensions_of_bonding": 3, "is_polar": false, "nearest_neighbours_Å": {"Pa–S": 2.77, "Y–S": 2.77, "K–S": 3.15}, "neighbours": {"K1": "6 S (2 at 3.15 and 4 at 3.16 Å) [KS₆ octahedron, angles 79 to 101°]", "K2": "6 S (2 at 3.15 and 4 at 3.16 Å) [KS₆ octahedron, angles 79 to 101°]", "Y": "6 S at 2.77 Å [YS₆ octahedron, angles 87 to 93°]", "Pa": "6 S (4 at 2.77 and 2 at 2.78 Å) [PaS₆ octahedron, angles 87 to 93°]", "S1": "2 Y at 2.77 Å, 1 Pa at 2.78 Å and 3 K (1 at 3.15 and 2 at 3.16 Å)", "S2": "2 Y at 2.77 Å, 1 Pa at 2.77 Å and 3 K (1 at 3.15 and 2 at 3.16 Å)"}, "lowest_mixture_of_other_formulas": [{"formula": "KYS2", "space_group": "R-3m", "share_of_atoms": 0.667, "formation_energy_eV_per_atom": -2.206, "structure_is_from": "the Materials Project"}, {"formula": "K2PaS3", "space_group": "C2/m", "share_of_atoms": 0.167, "formation_energy_eV_per_atom": -1.804, "structure_is_from": "Alexandria"}, {"formula": "KPa2S3", "space_group": "P6_3/mmc", "share_of_atoms": 0.167, "formation_energy_eV_per_atom": -1.797, "structure_is_by_analogy": true}], "energy_above_that_mixture_meV_per_atom": 43}, "structure": {"cell": {"a": 6.978, "b": 12.084, "c": 7.649, "beta": 107.7}, "sites": [["K", "2a", 0, 0, 0], ["K", "4g", 0, 0.3326, 0], ["Y", "4h", 0, 0.1667, 0.5], ["Pa", "2d", 0, 0.5, 0.5], ["S", "4i", 0.2357, 0, 0.7076], ["S", "8j", 0.236, 0.3333, 0.7074]], "relaxed_in": "r²SCAN+rVV10", "before_relaxation": {"source": "a calculated one from the Alexandria database", "space_group": "C2/m", "cell": {"a": 7.008, "b": 12.137, "c": 7.762, "beta": 107.51}, "sites": [["K", "2a", 0, 0, 0], ["K", "4g", 0, 0.3318, 0], ["Y", "4h", 0, 0.1665, 0.5], ["Pa", "2d", 0, 0.5, 0.5], ["S", "4i", 0.2378, 0, 0.7046], ["S", "8j", 0.2334, 0.3347, 0.7044]]}}, "notes_on_the_results": {"notes": ["Through its 6 S, Y shares edges with 3 Y and 3 Pa. Through its 6 S, Pa shares edges with 6 Y. That count leaves out K."]}, "run_times": {"relaxation_and_ground_state": ["The learned potential PET-MAD, first guess at the structure, which DFT may not use (12 atoms): 7 s on 4 vCPUs (AMD EPYC).", "r²SCAN+rVV10 single point (12 atoms, 40 k-points, spin-polarised): 25 s on 4 vCPUs (Intel Xeon).", "r²SCAN+rVV10 single point, 12 runs: from 6 s (12 atoms, 180 k-points, spin-polarised, light settings) to 54 s (24 atoms, 96 k-points, spin-polarised, light settings) on 16 vCPUs, summing to 5.4 min.", "r²SCAN+rVV10 relaxation (12 atoms, 135 k-points, spin-polarised, 6 steps): 23 s on 16 vCPUs (Intel Xeon).", "r²SCAN+rVV10 single point with band energies (24 atoms, 147 k-points, bands at 131 k-points, spin-polarised): 55 s on 16 vCPUs (AMD EPYC).", "r²SCAN+rVV10 single point with density of states (24 atoms, 45 k-points, 360-point k-mesh for the density of states, spin-polarised): 64 s on 16 vCPUs (Intel Xeon).", "r²SCAN+rVV10+SOC single point with density of states (24 atoms, 45 k-points, 360-point k-mesh for the density of states): 3.0 min on 16 vCPUs (Intel Xeon).", "Together these used 2.9 vCPU-hours."]}}